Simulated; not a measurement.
{"formula": "La4MgNi2", "space_group": "Cc", "property": "plasma frequency and Fermi velocity", "method": {"name": "r²SCAN", "program": "The DFT code and BoltzTraP2 26.3.1", "known_error": "In our tests on 28 metals, its plasma frequencies missed the measured ones by 13% in the median and were mostly too high, most of all in the magnets Fe and FeSn, at 1.7 and 2.6 times the measured."}, "notes": ["BoltzTraP2 interpolated the bands from 3163 irreducible k-points. The sums over the Fermi surface are at 300 K, without spin–orbit coupling. The plasma frequency is Drude's, unscreened. All electrons are taken to have one mean free path λ, which isn't calculated. Correlations that make electrons heavier are left out."], "values": {"plasma_frequency_eV": 1.59, "rms_fermi_velocity_1e5_m_per_s": 1.69, "resistivity_times_mean_free_path_1e-16_ohm_m2": 35.1, "lowest_plasma_frequency_eV": 1.43, "highest_plasma_frequency_eV": 1.73, "resistivity_times_mean_free_path_along_best_axis_1e-16_ohm_m2": 30.8, "resistivity_times_mean_free_path_along_worst_axis_1e-16_ohm_m2": 42.3}, "structure": {"cell": {"a": 8.529, "b": 16.187, "c": 7, "beta": 127.05}, "sites": [["La", "4a", 0, 0.0197, 0], ["La", "4a", 0.0012, 0.4199, 0.6602], ["La", "4a", 0.2806, 0.2879, 0.2365], ["La", "4a", 0.4337, 0.2865, 0.867], ["Mg", "4a", 0.3627, 0.1134, 0.5798], ["Ni", "4a", 0.129, 0.1555, 0.8119], ["Ni", "4a", 0.2119, 0.4113, 0.4981]], "relaxed_in": "r²SCAN", "starting_structure": "a calculated one from the Alexandria database"}, "ground_state": {"method": "r²SCAN", "program": "dft", "energy_above_hull_meV_per_atom": 71, "magnetic_order": "none"}, "notes_on_the_results": {"notes": ["The plasma frequency is 1.73 eV at 9° from a, 1.61 at 9° from the normal to the ab plane and 1.43 along b, with a root mean square of 1.59. On their own k-mesh, these sums have 0.94 states per eV and atom at the Fermi level.", "The resistivity times λ is 30.8 × 10⁻¹⁶ Ω m² at 10° from a, 34.1 at 10° from the normal to the ab plane and 42.3 along b, with a harmonic mean of 35.1."]}, "run_times": {"this_property": ["r²SCAN single point with band energies, 13 runs (14 atoms, 128 k-points): from 22 s (bands at 64 k-points) to 4.5 min (bands at 791 k-points) on 16 vCPUs, summing to 29 min.", "BoltzTraP2, band interpolation and Boltzmann transport, 4 runs (14 atoms, 9 bands): from 3 s (164 irreducible k-points) to 10 s (1,128 irreducible k-points) on 4 vCPUs (AMD EPYC), summing to 22 s.", "BoltzTraP2, band interpolation and Boltzmann transport (14 atoms, 9 bands, 3,163 irreducible k-points): 28 s on 32 vCPUs (Intel Xeon).", "Together these used 7.9 vCPU-hours."]}}